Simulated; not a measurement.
{"formula": "BaTiSe3", "space_group": "C222_1", "property": "optical response and colour of a metal", "method": {"name": "r²SCAN+rVV10", "program": "dft", "known_error": "In our tests on 21 metals, its reflectance near 633 nm missed the measured one by 4 percentage points in the median, but by 19 to 28 in copper, TiN and AuAl₂, and in an earlier test by 38 in VN."}, "notes": ["The spectrum is that of independent particles, without local fields or spin–orbit coupling. The free electrons' damping isn't calculated, but taken as 0.1 eV. The transitions between bands are smeared by 0.1 eV, and their lifetimes, which would smooth peaks and dips, are left out.", "A reflectance is a flat surface's at normal incidence, and the colour is that of its mirror reflection in daylight. They and ε are means over polarisations. The film is free-standing and has that mean ε, and the sunlight is AM1.5G. The sphere is far smaller than the wavelength, and a value for a range is a mean over photon energy. The dip is the lowest clear local minimum from 390 to 750 nm, and its place is only rough."], "caution": "Some of these results are doubtful; see the notes after them.", "values": {"unscreened_plasma_energy_of_free_electrons_eV": null, "polarisation_of_plasmon_and_onset": "none, as they are those of the mean ε", "lowest_plasmon_eV": null, "interband_onset_eV": 0.36, "reflectance_percent": {"450 nm": 30, "550 nm": 33, "633 nm": 37, "650 nm": 37}, "permittivity_at_633_nm": {"ε1": 9.1, "ε2": 9.6}, "dip_in_reflectance": {"wavelength_nm": 460, "reflectance_percent": 30}, "interband_ε2": {"0.5 eV": 6.7, "0.75 eV": 13, "1 eV": 4.6, "1.25 eV": 2.9, "1.5 eV": 4.1, "2 eV": 9.5, "3 eV": 7.9, "5 eV": 6.7}, "colour_CIELAB": {"L*": 64, "a*": 4, "b*": 4, "C*": 5}, "sunlight_absorbed_by_an_opaque_piece_percent": 67, "daylight_through_a_10_nm_film_percent": 46, "width_of_hyperbolic_range_eV": 0.0, "absorption_of_a_small_sphere_in_water_um2_per_um3": {"400 to 700 nm": 11, "700 to 1350 nm": 3.4}, "mean_interband_ε2_from_800_to_2500_nm": 6.6}, "structure": {"cell": {"a": 7.054, "b": 12.184, "c": 6.006}, "sites": [["Ba", "4b", 0, 0.1708, 0.25], ["Ti", "4a", 0.5442, 0, 0], ["Se", "4b", 0, 0.6671, 0.25], ["Se", "8c", 0.2441, 0.0839, 0.7658]], "relaxed_in": "r²SCAN+rVV10", "starting_structure": "a calculated one from the Open Quantum Materials Database"}, "ground_state": {"method": "r²SCAN+rVV10", "program": "dft", "energy_above_hull_meV_per_atom": 0, "magnetic_order": "none"}, "notes_on_the_results": {"notes": ["In this method it is a semimetal, whose few free carriers depend on how the Fermi level is smeared. Their plasma energy comes out about 0.7 eV (0.6 along a, 0.6 along b and 0.8 along c), which is too rough to count as a value, and the plasmon gets none either.", "Up to 8 eV, the mean ε₂ of the transitions between bands has local peaks of 15 at 0.7 eV, 9.6 at 2.0 eV, 8.9 at 3.7 eV and 7.5 at 5.3 eV. It first reaches 1 at 0.36 eV.", "At 633 nm, depending on the polarisation, it reflects 33% along a, 34% along b and 42% along c, a contrast of 9 points.", "The absorption of a small sphere of it in water has no strong, clear peak between 0.5 and 5 eV, but rises to 38 μm² per μm³ by 5 eV. The sphere's plasmon needs ε₁ near −3.5 and a small ε₂.", "From 5.87 eV to 6.61 eV, ε₁ is negative for one polarisation and positive for another, and that is the widest of several such stretches. But to count as hyperbolic it has to be larger in size than ε₂ in both, and no such range is 0.05 eV wide. Within that stretch it comes nearest at 6.33 eV, where ε is −0.93 + 5.8i along a, −1.1 + 6.4i along b and 1.0 + 6.1i along c.", "The remaining notes are on the crystal's structure and ground state.", "The ground state's bands, in r²SCAN+rVV10, touch or overlap only slightly, and that functional can close a real gap."]}, "run_times": {"this_property": ["r²SCAN+rVV10 single point with independent-particle optics (10 atoms, 252 k-points, 162 bands, k·p interpolation between the k-points): 3.9 min on 4 vCPUs (Intel Xeon)."]}}